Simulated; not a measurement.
{"formula": "Mo3Al2C", "space_group": "P4_132", "property": "a calculation that gave no result", "of": {"calculation": "a core-hole calculation", "settings": {"element": "Mo", "functional": "hse06"}}, "method": {"name": "a core-hole calculation in HSE06, for the crystal as relaxed in r²SCAN", "program": "dft"}, "structure": {"cell": {"a": 6.853}, "sites": [["Mo", "12d", 0.125, 0.2015, 0.4515], ["Al", "8c", 0.0668, 0.0668, 0.0668], ["C", "4a", 0.375, 0.375, 0.375]], "relaxed_in": "r²SCAN", "starting_structure": "a calculated one from the Materials Project"}, "ground_state": {"method": "r²SCAN", "program": "dft", "energy_above_hull_meV_per_atom": 61, "magnetic_order": "none"}, "notes_on_the_results": {"notes": ["The DFT code gave no binding energy, since with the hole the supercell's moments or occupations changed by more than it allows for a hole."]}, "run_times": {"this_calculation": ["HSE06 single point (24 atoms, 128 k-points): 2.1 min on 16 vCPUs (AMD EPYC).", "HSE06 ΔSCF core-level binding energy from a ground state and a spin-polarised core-hole run, with its final state rejected (48 atoms, 4×4×4 k-mesh): 43 min on 32 vCPUs (AMD EPYC).", "Together these used 24 vCPU-hours."]}}